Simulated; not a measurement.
{"formula": "Mg14HfAl", "space_group": "Amm2", "property": "plasma frequency and Fermi velocity", "method": {"name": "r²SCAN", "program": "The DFT code and BoltzTraP2 26.3.1", "known_error": "In our tests on 28 metals, its plasma frequencies missed the measured ones by 13% in the median and were mostly too high, most of all in the magnets Fe and FeSn, at 1.7 and 2.6 times the measured."}, "notes": ["BoltzTraP2 interpolated the bands from 1799 irreducible k-points. The sums over the Fermi surface are at 300 K, without spin–orbit coupling. The plasma frequency is Drude's, unscreened. All electrons are taken to have one mean free path λ, which isn't calculated. Correlations that make electrons heavier are left out."], "caution": "The crystal's structure or ground state is in some doubt; see the notes after the results.", "values": {"plasma_frequency_eV": 4.07, "rms_fermi_velocity_1e5_m_per_s": 5.51, "resistivity_times_mean_free_path_1e-16_ohm_m2": 18.0, "lowest_plasma_frequency_eV": 3.55, "highest_plasma_frequency_eV": 4.33, "resistivity_times_mean_free_path_along_best_axis_1e-16_ohm_m2": 16.4, "resistivity_times_mean_free_path_along_worst_axis_1e-16_ohm_m2": 21.4}, "structure": {"cell": {"a": 10.168, "b": 6.173, "c": 11.112}, "sites": [["Mg", "2a", 0, 0, 0.0005], ["Mg", "2a", 0, 0, 0.5], ["Mg", "4c", 0.2497, 0, 0.661], ["Mg", "4c", 0.2581, 0, 0.1591], ["Mg", "4d", 0, 0.2481, 0.25], ["Mg", "4e", 0.5, 0.2475, 0.7533], ["Mg", "8f", 0.2542, 0.2472, 0.4141], ["Hf", "2b", 0.5, 0, 0.5045], ["Al", "2b", 0.5, 0, 0.997]], "relaxed_in": "r²SCAN", "starting_structure": "a calculated one from the Alexandria database"}, "ground_state": {"method": "r²SCAN", "program": "dft", "energy_above_hull_meV_per_atom": 85, "magnetic_order": "none"}, "notes_on_the_results": {"notes": ["The plasma frequency is 4.33 eV along c, 4.30 along b and 3.55 along a, with a root mean square of 4.07. On their own k-mesh, these sums have 0.46 states per eV and atom at the Fermi level.", "The resistivity times λ is 16.4 × 10⁻¹⁶ Ω m² along c, 16.9 along b and 21.4 along a, with a harmonic mean of 18.0.", "The remaining notes are on the crystal's structure and ground state.", "Learned potentials relaxed some other structures of this formula and put them higher, and DFT didn't calculate them, so one may still be lower."]}, "run_times": {"this_property": ["r²SCAN single point with band energies, 9 runs (16 atoms, 128 k-points): from 15 s (bands at 52 k-points) to 2.6 min (bands at 1,799 k-points) on 16 vCPUs, summing to 7.6 min.", "BoltzTraP2, band interpolation and Boltzmann transport, 5 runs (16 atoms, 9 bands): from 5 s (52 irreducible k-points) to 22 s (1,799 irreducible k-points) on 4 vCPUs (AMD EPYC), summing to 49 s.", "Together these used 2.1 vCPU-hours."]}}